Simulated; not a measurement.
{"formula": "LiCu2UCl8", "space_group": "P-1", "property": "band gap", "method": {"name": "HSE06, without phonons or spin–orbit coupling", "program": "dft", "known_error": "We have no test on such magnets, and in our tests on four magnetic dioxides of actinides HSE06 missed the measured gap by 0.3 eV on average."}, "notes": ["Spin–orbit coupling, which is left out, splits a partly filled f shell, and may change this gap markedly.", "Coordinates of k are in the reciprocal axes of the conventional cell.", "The remaining notes are on the crystal's structure and ground state.", "r²SCAN binds monovalent Cu in halides too weakly against divalent Cu and the metal, by 0.3 to 0.5 eV for each Cu atom in our tests against measurement. So it makes the real CuCl, CuBr and CuI unstable, and halides with less Cu too stable.", "The ground state's moments on uranium are the spins alone, without the orbital moments that spin–orbit coupling brings. The real moments on uranium, and their order, may be quite different, or they may vanish.", "r²SCAN+U can choose the wrong magnetic order, or give one to a crystal that really has none."], "caution": "The crystal's structure or ground state is in some doubt; see the notes after the results.", "values": {"band_gap_eV": 1.58, "gap_type": "direct", "valence_top_at": "zone-boundary point k = (0.5, 0.5, 0.5)", "conduction_bottom_at": "zone-boundary point k = (0.5, 0.5, 0.5)", "least_direct_gap_eV": 1.58, "band_gap_with_spin_orbit_eV": null, "sizes_of_the_largest_moments_within_atomic_spheres_μB": {"U": 1.86, "Cu": 0.39}}, "structure": {"cell": {"a": 6.416, "b": 6.49, "c": 7.715, "alpha": 72.42, "beta": 90.17, "gamma": 79.72}, "sites": [["Li", "1a", 0, 0, 0], ["Cu", "2i", 0.4474, 0.3763, 0.1481], ["U", "1b", 0, 0, 0.5], ["Cl", "2i", 0.1097, 0.2253, 0.698], ["Cl", "2i", 0.1265, 0.2468, 0.1818], ["Cl", "2i", 0.376, 0.7492, 0.0623], ["Cl", "2i", 0.379, 0.7434, 0.566]], "relaxed_in": "r²SCAN+U (U = 1 eV on uranium)", "starting_structure": "a calculated one from the Alexandria database"}, "ground_state": {"method": "r²SCAN+U", "program": "dft", "energy_above_hull_meV_per_atom": 34, "band_gap_eV": 0.32, "band_gap_with_spin_orbit_eV": 0.26, "magnetic_order": "ferrimagnetic", "kind_of_order_is_decided_in_this_method": false}, "notes_on_the_results": {"notes": ["Both edges belong to the majority spin.", "HSE06 with spin–orbit coupling isn't set up here for magnets. The change that the coupling makes in r²SCAN+U would leave a gap of 1.52 eV, but what it does to this partly filled shell there needn't hold in HSE06.", "The remaining notes are on the crystal's structure and ground state.", "The magnetic order is undecided, since the lowest states are too close to rank with confidence.", "The gap depends on the order: in r²SCAN+U and on the same k-points, another state, with opposed spins and no net moment, has a gap that is 0.06 eV wider."]}, "run_times": {"this_property": ["HSE06 single point with band energies, 2 runs (12 atoms, 24 k-points, bands at 4 k-points, spin-polarised): 20 to 53 min each on 16 vCPUs (Intel Xeon).", "PBEsol+U single point, 2 runs (12 atoms, 12 k-points, spin-polarised): 15 s to 2.6 min each on 4 vCPUs (Intel Xeon).", "PBEsol+U search for the lowest filling of the orbitals (12 atoms, 12 k-points, spin-polarised, light settings): 2.9 min on 4 vCPUs (Intel Xeon).", "Together these used 20 vCPU-hours."]}}